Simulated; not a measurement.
{"series": "Light impurities in Al, between the sites", "what_changes": "the guest", "about": "These values are gathered from the members' own records, and the series may have further members that aren't given here. A pair of members is compared in the methods that have both. The methods disagree on it if two put it in opposite orders, each by more than any stated margin, and it's otherwise too close to tell if one is within that margin. Signs are counted likewise. A percentage is null where the mean size is within the margin. Agreement between methods doesn't show that they're right.", "quantities": [{"quantity": "the static solution energy from the guest's element, in eV", "methods_and_checks": [{"for": ["H"], "about": "Calculated in VASP, in an ideal crystal, at r²SCAN's structures, which began from learned potentials' searches. The other methods are single points. A check against measurements of hydrogen in metals met our marks for the heats of solution, solubilities and vacancies' binding or dissociation energies."}, {"for": ["He"], "about": "Calculated in VASP, in an ideal crystal, at r²SCAN's structures, which began from learned potentials' searches. The other methods are single points. A check against measurements of helium in metals had too few cases for a verdict."}, {"for": ["B", "N", "O"], "about": "Calculated in VASP, in an ideal crystal, at r²SCAN's structures, which began from learned potentials' searches. The other methods are single points. A check against measurements of B, C, N or O in metals missed our marks for the heats of solution."}, {"for": ["F", "P", "S", "Ar", "Br", "I"], "about": "Calculated in VASP, in an ideal crystal, at r²SCAN's structures, which began from learned potentials' searches. The other methods are single points. We found no sound measurement for this sort of guest and host, so these values are unchecked."}], "members": [{"member": "H", "note": "The guest's element is taken as H₂ gas. Its own record lists a doubt.", "r²SCAN": 0.84, "r²SCAN+rVV10": 0.81, "PBEsol": 0.67, "RPBE": 0.93}, {"member": "He", "note": "The guest's element is taken as He gas. Its own record lists a doubt.", "r²SCAN": 3.83, "r²SCAN+rVV10": 3.81, "PBEsol": 3.37, "RPBE": 3.62}, {"member": "B", "note": "The guest's element is taken as α-rhombohedral B. Its own record lists a doubt.", "r²SCAN": 1.53, "r²SCAN+rVV10": 1.54, "PBEsol": 1.51, "RPBE": 1.47}, {"member": "N", "note": "The guest's element is taken as N₂ gas. Its own record lists a doubt.", "r²SCAN": -0.82, "r²SCAN+rVV10": -0.92, "PBEsol": -0.87, "RPBE": -0.35}, {"member": "O", "note": "The guest's element is taken as O₂ gas. Its own record lists a doubt.", "r²SCAN": -3.55, "r²SCAN+rVV10": -3.64, "PBEsol": -3.47, "RPBE": -2.94}, {"member": "F", "note": "The guest's element is taken as F₂ gas. Its own record lists a doubt.", "r²SCAN": -2.15, "r²SCAN+rVV10": -2.23, "PBEsol": -2.12, "RPBE": -1.74}, {"member": "P", "note": "The guest's element is taken as P₂ gas, which is not its standard state. Its own record lists a doubt.", "r²SCAN": 1.68, "r²SCAN+rVV10": 1.51, "PBEsol": 1.05, "RPBE": 1.59}, {"member": "S", "note": "The guest's element is taken as S₂ gas, which is not its standard state. Its own record lists a doubt.", "r²SCAN": 1.5, "r²SCAN+rVV10": 1.34, "PBEsol": 0.81, "RPBE": 1.36}, {"member": "Ar", "note": "The guest's element is taken as Ar gas. In its lowest form the guest has taken a host atom's site, and pushed that atom out. Its own record lists a doubt.", "r²SCAN": 8.39, "r²SCAN+rVV10": 8.29, "PBEsol": 7.28, "RPBE": 7.62}, {"member": "Br", "note": "The guest's element is taken as Br₂ gas, which is not its standard state. Its own record lists a doubt.", "r²SCAN": 4.88, "r²SCAN+rVV10": 4.71, "PBEsol": 3.91, "RPBE": 4.49}, {"member": "I", "note": "The guest's element is taken as I₂ gas, which is not its standard state. In its lowest form the guest has taken a host atom's site, and pushed that atom out. Its own record lists a doubt.", "r²SCAN": 6.55, "r²SCAN+rVV10": 6.32, "PBEsol": 5.21, "RPBE": 5.83}], "agreement": {"margin": 0.03, "all methods": {"on_each_member's_sign": {"agree": 11, "disagree": 0}, "on_each_pair's_order": {"agree": 53, "disagree": 1, "too_close_to_tell": 1}}, "r²SCAN+rVV10 against r²SCAN": {"on_each_member's_sign": {"agree": 11, "disagree": 0}, "on_each_pair's_order": {"agree": 53, "disagree": 0, "too_close_to_tell": 2}, "mean_difference": -0.104, "mean_absolute_difference_as_percent_of_the_mean_size": 3.2, "mean_absolute_difference_in_changes_between_members_as_percent_of_their_mean_size": 2.0}, "PBEsol against r²SCAN": {"on_each_member's_sign": {"agree": 11, "disagree": 0}, "on_each_pair's_order": {"agree": 53, "disagree": 1, "too_close_to_tell": 1}, "mean_difference": -0.485, "mean_absolute_difference_as_percent_of_the_mean_size": 15.5, "mean_absolute_difference_in_changes_between_members_as_percent_of_their_mean_size": 13.8}, "RPBE against r²SCAN": {"on_each_member's_sign": {"agree": 11, "disagree": 0}, "on_each_pair's_order": {"agree": 54, "disagree": 0, "too_close_to_tell": 1}, "mean_difference": -0.0727, "mean_absolute_difference_as_percent_of_the_mean_size": 11.1, "mean_absolute_difference_in_changes_between_members_as_percent_of_their_mean_size": 12.5}}}, {"quantity": "the static migration barrier in the easiest direction, in eV", "methods_and_checks": [{"for": ["H"], "about": "Calculated in VASP, in an ideal crystal, at r²SCAN's structures, which began from learned potentials' searches. The other methods are single points. A check against measurements of hydrogen in metals missed our marks for the activation energies."}, {"for": ["He", "F", "P", "S", "Ar", "Br", "I"], "about": "Calculated in VASP, in an ideal crystal, at r²SCAN's structures, which began from learned potentials' searches. The other methods are single points. We found no sound measurement for this sort of guest and host, so these values are unchecked."}, {"for": ["B", "N", "O"], "about": "Calculated in VASP, in an ideal crystal, at r²SCAN's structures, which began from learned potentials' searches. The other methods are single points. A check against measurements of B, C, N or O in metals missed our marks for the diffusivities."}], "members": [{"member": "H", "note": "Its own record lists a doubt.", "r²SCAN": 0.22, "r²SCAN+rVV10": 0.22, "PBEsol": 0.19, "RPBE": 0.19}, {"member": "He", "note": "With vacancies in equilibrium, r²SCAN has only about 10^-14 of the guests as interstitials at 400 °C. Its own record lists a doubt.", "r²SCAN": 0.14, "r²SCAN+rVV10": 0.15, "PBEsol": 0.17, "RPBE": 0.11}, {"member": "B", "note": "Its own record lists a doubt.", "r²SCAN": 1.05, "r²SCAN+rVV10": 1.06, "PBEsol": 0.89, "RPBE": 0.83}, {"member": "N", "note": "Its own record lists a doubt.", "r²SCAN": 1.07, "r²SCAN+rVV10": 1.06, "PBEsol": 0.93, "RPBE": 0.94}, {"member": "O", "note": "Its own record lists a doubt.", "r²SCAN": 1.27, "r²SCAN+rVV10": 1.27, "PBEsol": 1.08, "RPBE": 1.05}, {"member": "F", "note": "With vacancies in equilibrium, r²SCAN has only about 10^-3 of the guests as interstitials at 400 °C. Its own record lists a doubt.", "r²SCAN": 0.58, "r²SCAN+rVV10": 0.59, "PBEsol": 0.52, "RPBE": 0.47}, {"member": "P", "note": "With vacancies in equilibrium, r²SCAN has only about 10^-16 of the guests as interstitials at 400 °C. Its own record lists a doubt.", "r²SCAN": 0.22, "r²SCAN+rVV10": 0.23, "PBEsol": 0.16, "RPBE": 0.1}, {"member": "S", "note": "With vacancies in equilibrium, r²SCAN has only about 10^-11 of the guests as interstitials at 400 °C. Its own record lists a doubt.", "r²SCAN": 0.44, "r²SCAN+rVV10": 0.43, "PBEsol": 0.39, "RPBE": 0.45}, {"member": "Ar", "note": "In its lowest form the guest has taken a host atom's site, and pushed that atom out. With vacancies in equilibrium, r²SCAN has only about 10^-21 of the guests as interstitials at 400 °C. Its own record lists a doubt.", "r²SCAN": 0.7, "r²SCAN+rVV10": 0.69, "PBEsol": 0.64, "RPBE": 0.75}, {"member": "Br", "note": "With vacancies in equilibrium, r²SCAN has only about 10^-21 of the guests as interstitials at 400 °C. Its own record lists a doubt.", "r²SCAN": 0.37, "r²SCAN+rVV10": 0.37, "PBEsol": 0.32, "RPBE": 0.29}, {"member": "I", "note": "In its lowest form the guest has taken a host atom's site, and pushed that atom out. With vacancies in equilibrium, r²SCAN has only about 10^-23 of the guests as interstitials at 400 °C. Its own record lists a doubt.", "r²SCAN": 0.96, "r²SCAN+rVV10": 0.97, "PBEsol": 0.89, "RPBE": 0.85}], "agreement": {"margin": 0.03, "all methods": {"on_each_member's_sign": {"agree": 11, "disagree": 0}, "on_each_pair's_order": {"agree": 49, "disagree": 0, "too_close_to_tell": 6}}, "r²SCAN+rVV10 against r²SCAN": {"on_each_member's_sign": {"agree": 11, "disagree": 0}, "on_each_pair's_order": {"agree": 53, "disagree": 0, "too_close_to_tell": 2}, "mean_difference": 0.00182, "mean_absolute_difference_as_percent_of_the_mean_size": 1.1, "mean_absolute_difference_in_changes_between_members_as_percent_of_their_mean_size": 2.1}, "PBEsol against r²SCAN": {"on_each_member's_sign": {"agree": 11, "disagree": 0}, "on_each_pair's_order": {"agree": 50, "disagree": 0, "too_close_to_tell": 5}, "mean_difference": -0.0764, "mean_absolute_difference_as_percent_of_the_mean_size": 12.8, "mean_absolute_difference_in_changes_between_members_as_percent_of_their_mean_size": 14.9}, "RPBE against r²SCAN": {"on_each_member's_sign": {"agree": 11, "disagree": 0}, "on_each_pair's_order": {"agree": 50, "disagree": 0, "too_close_to_tell": 5}, "mean_difference": -0.09, "mean_absolute_difference_as_percent_of_the_mean_size": 15.8, "mean_absolute_difference_in_changes_between_members_as_percent_of_their_mean_size": 21.4}}}, {"quantity": "log₁₀ of a lone interstitial's diffusivity in m²/s, in the fastest direction at 400 °C, by transition-state theory with the guest's own vibrations", "methods_and_checks": [{"for": ["H"], "about": "Calculated in VASP, in an ideal crystal, at r²SCAN's structures, which began from learned potentials' searches. The other methods are single points. A check against measurements of hydrogen in metals missed our marks for the activation energies."}, {"for": ["He", "F", "P", "S", "Ar", "Br", "I"], "about": "Calculated in VASP, in an ideal crystal, at r²SCAN's structures, which began from learned potentials' searches. The other methods are single points. We found no sound measurement for this sort of guest and host, so these values are unchecked."}, {"for": ["B", "N", "O"], "about": "Calculated in VASP, in an ideal crystal, at r²SCAN's structures, which began from learned potentials' searches. The other methods are single points. A check against measurements of B, C, N or O in metals missed our marks for the diffusivities."}], "members": [{"member": "H", "note": "Its own record lists a doubt.", "r²SCAN": -7.9, "r²SCAN+rVV10": -7.9, "PBEsol": -7.7, "RPBE": -7.6}, {"member": "He", "note": "With vacancies in equilibrium, r²SCAN has only about 10^-14 of the guests as interstitials at 400 °C. Its own record lists a doubt.", "r²SCAN": -7.2, "r²SCAN+rVV10": -7.2, "PBEsol": -7.2, "RPBE": -7.0}, {"member": "B", "note": "Its own record lists a doubt.", "r²SCAN": -13.4, "r²SCAN+rVV10": -13.5, "PBEsol": -12.2, "RPBE": -11.7}, {"member": "N", "note": "Its own record lists a doubt.", "r²SCAN": -13.8, "r²SCAN+rVV10": -13.7, "PBEsol": -12.7, "RPBE": -12.8}, {"member": "O", "note": "Its own record lists a doubt.", "r²SCAN": -15.4, "r²SCAN+rVV10": -15.4, "PBEsol": -14.0, "RPBE": -13.7}, {"member": "F", "note": "With vacancies in equilibrium, r²SCAN has only about 10^-3 of the guests as interstitials at 400 °C. Its own record lists a doubt.", "r²SCAN": -11.2, "r²SCAN+rVV10": -11.3, "PBEsol": -10.7, "RPBE": -10.3}, {"member": "P", "note": "With vacancies in equilibrium, r²SCAN has only about 10^-16 of the guests as interstitials at 400 °C. Its own record lists a doubt.", "r²SCAN": -9.4, "r²SCAN+rVV10": -9.5, "PBEsol": -8.9, "RPBE": -8.5}, {"member": "S", "note": "With vacancies in equilibrium, r²SCAN has only about 10^-11 of the guests as interstitials at 400 °C. Its own record lists a doubt.", "r²SCAN": -9.6, "r²SCAN+rVV10": -9.6, "PBEsol": -9.3, "RPBE": -9.6}, {"member": "Ar", "note": "In its lowest form the guest has taken a host atom's site, and pushed that atom out. With vacancies in equilibrium, r²SCAN has only about 10^-21 of the guests as interstitials at 400 °C. Its own record lists a doubt.", "r²SCAN": -12.3, "r²SCAN+rVV10": -12.2, "PBEsol": -11.9, "RPBE": -12.7}, {"member": "Br", "note": "With vacancies in equilibrium, r²SCAN has only about 10^-21 of the guests as interstitials at 400 °C. Its own record lists a doubt.", "r²SCAN": -9.0, "r²SCAN+rVV10": -9.0, "PBEsol": -8.6, "RPBE": -8.4}, {"member": "I", "note": "In its lowest form the guest has taken a host atom's site, and pushed that atom out. With vacancies in equilibrium, r²SCAN has only about 10^-23 of the guests as interstitials at 400 °C. Its own record lists a doubt.", "r²SCAN": -14.9, "r²SCAN+rVV10": -15.1, "PBEsol": -14.7, "RPBE": -14.4}], "agreement": {"margin": 0.3, "all methods": {"on_each_member's_sign": {"agree": 11, "disagree": 0}, "on_each_pair's_order": {"agree": 49, "disagree": 2, "too_close_to_tell": 4}}, "r²SCAN+rVV10 against r²SCAN": {"on_each_member's_sign": {"agree": 11, "disagree": 0}, "on_each_pair's_order": {"agree": 52, "disagree": 0, "too_close_to_tell": 3}, "mean_difference": -0.0273, "mean_absolute_difference_as_percent_of_the_mean_size": 0.6, "mean_absolute_difference_in_changes_between_members_as_percent_of_their_mean_size": 3.0}, "PBEsol against r²SCAN": {"on_each_member's_sign": {"agree": 11, "disagree": 0}, "on_each_pair's_order": {"agree": 51, "disagree": 1, "too_close_to_tell": 3}, "mean_difference": 0.564, "mean_absolute_difference_as_percent_of_the_mean_size": 5.0, "mean_absolute_difference_in_changes_between_members_as_percent_of_their_mean_size": 15.1}, "RPBE against r²SCAN": {"on_each_member's_sign": {"agree": 11, "disagree": 0}, "on_each_pair's_order": {"agree": 50, "disagree": 2, "too_close_to_tell": 3}, "mean_difference": 0.673, "mean_absolute_difference_as_percent_of_the_mean_size": 6.6, "mean_absolute_difference_in_changes_between_members_as_percent_of_their_mean_size": 22.6}}}]}